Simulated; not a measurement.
{"formula": "LaTe", "space_group": "Fm-3m", "property": "relaxed structure and ground state", "method": {"name": "RPBE", "program": "dft", "in_general": "The crystal is relaxed with density functional theory in a plane-wave PAW code, using RPBE, a GGA functional, with spin. DFT starts from a learned potential's guess (PET-MAD or PET-OMat) where that lies near the starting structure, and from the starting structure too where the guess goes far. A few collinear magnetic orders are tried wherever a moment survives, and the relaxation keeps the starting symmetry unless such an order lowers it. All this is at 0 K, for perfectly ordered crystals, without zero-point energy, spin–orbit coupling, a Hubbard U or long-range dispersion forces."}, "structure": {"cell": {"a": 6.547}, "sites": [["La", "4a", 0, 0, 0], ["Te", "4b", 0.5, 0.5, 0.5]], "relaxed_in": "RPBE", "starting_structure": "a measured one from the Crystallography Open Database", "before_relaxation": {"space_group": "Fm-3m", "cell": {"a": 6.436}, "sites": [["La", "4a", 0, 0, 0], ["Te", "4b", 0.5, 0.5, 0.5]]}}, "values": {"volume_Å3_per_atom": 35.07, "density_g_per_cm3": 6.31, "formation_energy_eV_per_atom": -1.559, "band_gap_eV": 0.0, "magnetic_order": "none"}, "measured": ["Measured at an unlisted temperature: a = 6.436 Å (Ramsey et al., Inorganic Chemistry 4, 1154, 1965; COD 4344351). The relaxed volume is 5.3% larger."], "notes_on_the_results": {"notes": ["Relaxed LaTe: space group Fm-3m, 2 atoms in the primitive cell, 35.07 Å³ per atom, 6.31 g/cm³", "Neighbours: La has 6 Te at 3.27 Å [LaTe₆ octahedron]. Te has 6 La at 3.27 Å.", "Formation energy: −1.559 eV per atom, from double hcp La (space group P6_3/mmc) and trigonal Te (space group P3_121).", "Magnetism: no moments. No lower state came from starting with parallel or opposed spins.", "Band gap (RPBE): none, so it is a metal. The density of states at the Fermi level, averaged over about 0.1 eV, is 0.81 per eV per atom."]}, "run_times": {"this_calculation": ["RPBE single point, 8 runs: from 3 s (2 atoms, 9×9×9 k-mesh, light settings) to 7 s (4 atoms, 512 k-points, spin-polarised, light settings) on 4 vCPUs, summing to 36 s.", "RPBE relaxation, 4 runs (2 atoms): from 5 s (14×14×14 k-mesh, 2 steps) to 9 s (11×11×11 k-mesh, spin-polarised, 4 steps) on 4 vCPUs (Intel Xeon), summing to 28 s.", "RPBE single point with band energies (2 atoms, 9×9×9 k-mesh, bands at 108 k-points): 3 s on 4 vCPUs (Intel Xeon).", "Together these used 4.5 vCPU-minutes."]}}